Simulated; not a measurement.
{"formula": "Na2LiSc3Se6", "space_group": "C2/m", "property": "band gap", "method": {"name": "HSE06, without phonons or spin–orbit coupling, but for the values that name the coupling", "program": "dft", "known_error": "In our tests on 150 semiconductors to which it gave 1 to 4 eV, HSE06 missed the measured gap by 0.3 eV on average, and was up to about 1 eV too narrow in ionic ones."}, "notes": ["HSE06's band edges were sought on its k-mesh, at points where the ground state's bands lie at or near their edges, and where its own levels pointed to a narrower gap. So a place that symmetry doesn't fix is usually taken from those bands, and is only rough.", "The change that spin–orbit coupling makes to the gap is from HSE06 made self-consistent with it.", "In our tests on 16 gaps under 4 eV, HSE06 with the coupling was 0.2 eV narrower than measured on average, and it can be 1 eV narrower in an ionic crystal.", "Coordinates of k are in the reciprocal axes of the conventional cell."], "structure": {"cell": {"a": 6.772, "b": 11.729, "c": 7.097, "beta": 108.53}, "sites": [["Na", "4g", 0, 0.3336, 0], ["Li", "2a", 0, 0, 0], ["Sc", "2d", 0, 0.5, 0.5], ["Sc", "4h", 0, 0.167, 0.5], ["Se", "4i", 0.2368, 0, 0.7261], ["Se", "8j", 0.2443, 0.3358, 0.7255]], "relaxed_in": "r²SCAN", "starting_structure": "a calculated one from the Alexandria database"}, "values": {"band_gap_eV": 2.16, "gap_type": "indirect", "valence_top_at": "Γ", "conduction_bottom_at": "zone-boundary point k = (0, 1, 0)", "least_direct_gap_eV": 2.85, "least_direct_gap_at": "near k = (0, 0.73, 0.01)", "band_gap_with_spin_orbit_eV": 2.0, "least_direct_gap_with_spin_orbit_eV": 2.81}, "ground_state": {"method": "r²SCAN", "program": "dft", "energy_above_hull_meV_per_atom": 8, "band_gap_eV": 1.6, "magnetic_order": "none"}, "run_times": {"this_property": ["HSE06 single point with band energies, 2 runs (12 atoms): 35 s (3×3×3 k-mesh, bands at 6 k-points) and 39 s (36 k-points, bands at 4 k-points) on 16 vCPUs (Intel Xeon).", "r²SCAN+SOC single point with band energies (12 atoms, 3×3×3 k-mesh, with a search for the band edges over many further k-points): 10 s on 16 vCPUs (Intel Xeon).", "HSE06+SOC single point with band energies (12 atoms, 3×3×3 k-mesh, bands at 2 k-points): 3.3 min on 32 vCPUs (Intel Xeon).", "Together these used 2.1 vCPU-hours."]}}